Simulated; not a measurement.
{"formula": "CaLaPtAg", "space_group": "Amm2", "property": "plasma frequency and Fermi velocity", "method": {"name": "r²SCAN", "program": "The DFT code and BoltzTraP2 26.3.1", "known_error": "In our tests on 28 metals, its plasma frequencies missed the measured ones by 13% in the median and were mostly too high, most of all in the magnets Fe and FeSn, at 1.7 and 2.6 times the measured."}, "notes": ["BoltzTraP2 interpolated the bands from 335 irreducible k-points. The sums over the Fermi surface are at 300 K, without spin–orbit coupling. The plasma frequency is Drude's, unscreened. All electrons are taken to have one mean free path λ, which isn't calculated. Correlations that make electrons heavier are left out."], "values": {"plasma_frequency_eV": 3.73, "rms_fermi_velocity_1e5_m_per_s": 4.58, "resistivity_times_mean_free_path_1e-16_ohm_m2": 17.1, "lowest_plasma_frequency_eV": 3.17, "highest_plasma_frequency_eV": 4.06, "resistivity_times_mean_free_path_along_best_axis_1e-16_ohm_m2": 14.8, "resistivity_times_mean_free_path_along_worst_axis_1e-16_ohm_m2": 22.3}, "structure": {"cell": {"a": 4.38, "b": 4.062, "c": 11.576}, "sites": [["Ca", "2a", 0, 0, 0], ["La", "2b", 0.5, 0, 0.2774], ["Pt", "2a", 0, 0, 0.731], ["Ag", "2b", 0.5, 0, 0.5635]], "relaxed_in": "r²SCAN", "starting_structure": "a calculated one from the Alexandria database"}, "ground_state": {"method": "r²SCAN", "program": "dft", "energy_above_hull_meV_per_atom": 40, "magnetic_order": "none"}, "notes_on_the_results": {"notes": ["The plasma frequency is 4.06 eV along a, 3.90 along b and 3.17 along c, with a root mean square of 3.73. On their own k-mesh, these sums have 0.65 states per eV and atom at the Fermi level.", "The resistivity times λ is 14.8 × 10⁻¹⁶ Ω m² along a, 15.8 along b and 22.3 along c, with a harmonic mean of 17.1."]}, "run_times": {"this_property": ["r²SCAN single point with band energies, 3 runs (4 atoms, 480 k-points): from 18 s (bands at 132 k-points) to 36 s (bands at 320 k-points) on 4 vCPUs (AMD EPYC), summing to 74 s.", "BoltzTraP2, band interpolation and Boltzmann transport, 2 runs (4 atoms, 3 bands): 4 s (132 irreducible k-points) and 4 s (335 irreducible k-points) on 4 vCPUs (AMD EPYC).", "Together these used 5.5 vCPU-minutes."]}}